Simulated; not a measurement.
{"formula": "KTcCl3", "space_group": "C2/c", "property": "spontaneous polarisation and its reversal", "method": {"name": "the symmetry of the structure as r²SCAN+rVV10 relaxed it, within 0.03 Å", "program": "dft", "known_error": "A shallow polar well can be lost in this method, as that of SbSI, a real ferroelectric, was in our tests."}, "notes": ["The remaining notes are on the crystal's structure and ground state.", "The gap of a halide in r²SCAN+rVV10 is typically 25 to 35% too narrow, by our tests."], "values": {"spontaneous_polarisation_μC_per_cm2": 0}, "structure": {"cell": {"a": 8.258, "b": 13.81, "c": 8.631, "beta": 93.27}, "sites": [["K", "8f", 0.0433, 0.1658, 0.4901], ["Tc", "8f", 0.0921, 0.4498, 0.1761], ["Cl", "8f", 0.053, 0.3916, 0.5578], ["Cl", "8f", 0.1837, 0.0169, 0.1711], ["Cl", "8f", 0.221, 0.2938, 0.2082]], "relaxed_in": "r²SCAN+rVV10", "starting_structure": "a calculated one from the Materials Project"}, "ground_state": {"method": "r²SCAN+rVV10", "program": "dft", "energy_above_hull_meV_per_atom": 57, "magnetic_order": "none"}, "notes_on_the_results": {"notes": ["The polar starting structure relaxes into one that isn't polar, and so has nothing to reverse.", "The remaining notes are on the crystal's structure and ground state.", "The crystal's relaxation began in space group Cc with 20 atoms in the primitive cell, and ended within 0.03 Å of the higher symmetry of space group C2/c."]}}